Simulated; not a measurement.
{"formula": "Pd2PtCu3", "space_group": "Cmmm", "property": "optical response and colour of a metal", "method": {"name": "r²SCAN", "program": "dft", "known_error": "In our tests on 21 metals, its reflectance near 633 nm missed the measured one by 4 percentage points in the median, but by 19 to 28 in copper, TiN and AuAl₂, and in an earlier test by 38 in VN."}, "notes": ["The spectrum is that of independent particles, without local fields or spin–orbit coupling. The free electrons' damping isn't calculated, but taken as 0.1 eV. The transitions between bands are smeared by 0.1 eV, and their lifetimes, which would smooth peaks and dips, are left out.", "A reflectance is a flat surface's at normal incidence, and the colour is that of its mirror reflection in daylight. They and ε are means over polarisations. The film is free-standing and has that mean ε, and the sunlight is AM1.5G. The sphere is far smaller than the wavelength, and a value for a range is a mean over photon energy.", "r²SCAN puts the filled d bands of Cu too high, so any transitions from them begin too low, in a true metal by some tenths of an eV.", "The lowest plasmon is taken as the first energy at which ε₁ rises through zero with an ε₂ under 2, or under 5 if that zero is sharp."], "structure": {"cell": {"a": 3.93, "b": 11.783, "c": 6.905}, "sites": [["Pd", "2a", 0, 0, 0], ["Pd", "2d", 0, 0, 0.5], ["Pd", "4i", 0, 0.3337, 0], ["Pt", "4j", 0, 0.3332, 0.5], ["Cu", "4l", 0, 0.5, 0.2503], ["Cu", "8n", 0, 0.1666, 0.2494]], "relaxed_in": "r²SCAN", "starting_structure": "a calculated one from the Alexandria database"}, "values": {"unscreened_plasma_energy_of_free_electrons_eV": 6.17, "least_unscreened_plasma_energy_over_polarisations_eV": 5.88, "polarisation_of_plasmon_and_onset": "none, as they are those of the mean ε", "lowest_plasmon_eV": null, "interband_onset_eV": null, "reflectance_percent": {"450 nm": 56, "550 nm": 58, "633 nm": 64, "650 nm": 64}, "permittivity_at_633_nm": {"ε1": -9.1, "ε2": 16}, "interband_ε2": {"0.5 eV": 38, "0.75 eV": 35, "1 eV": 33, "1.25 eV": 26, "1.5 eV": 22, "2 eV": 15, "3 eV": 11, "5 eV": 5.6}, "plasmonic_quality_−ε1/ε2_at_633_nm": 0.58, "colour_CIELAB": {"L*": 81, "a*": 2, "b*": 3, "C*": 4}, "sunlight_absorbed_by_an_opaque_piece_percent": 32, "daylight_through_a_10_nm_film_percent": 28, "width_of_hyperbolic_range_eV": 0.0, "absorption_of_a_small_sphere_in_water_um2_per_um3": {"400 to 700 nm": 19, "700 to 1350 nm": 4.4}, "mean_interband_ε2_from_800_to_2500_nm": 30}, "ground_state": {"method": "r²SCAN", "program": "dft", "energy_above_hull_meV_per_atom": 16, "magnetic_order": "none"}, "notes_on_the_results": {"notes": ["The free electrons' plasma energy is 6.17 eV (6.3 along a, 6.3 along b and 5.9 along c). The mean ε₁ first rises through zero at 7.34 eV, but with an ε₂ of 3.0 that is too damped to count as a plasmon. With such a loss a zero counts only if its width is under a fifth of its energy, and this one's width is more than that energy. The mean ε has no plasmon up to 24 eV.", "The mean ε₂ of the transitions between bands is already over 1 at 0.3 eV, the lowest energy that is looked at, so no onset is given.", "At 633 nm, depending on the polarisation, it reflects 62% along a, 62% along b and 68% along c, a contrast of 6 points.", "The absorption of a small sphere of it in water has no strong, clear peak between 0.5 and 5 eV, but rises to 77 μm² per μm³ by 5 eV. The sphere's plasmon needs ε₁ near −3.5 and a small ε₂.", "From 7.05 eV to 7.44 eV, ε₁ is negative for one polarisation and positive for another. But to count as hyperbolic it has to be larger in size than ε₂ in both, and no such range is 0.05 eV wide. Within that stretch it comes nearest at 7.24 eV, where ε is −0.12 + 3.2i along a, −0.10 + 3.1i along b and 0.12 + 3.0i along c."]}, "run_times": {"this_property": ["r²SCAN single point with independent-particle optics (12 atoms, 384 k-points, 195 bands, k·p interpolation between the k-points): 7.6 min on 4 vCPUs (Intel Xeon)."]}}